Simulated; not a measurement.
{"film": "Mo", "face": "Mo(110)", "precursor": "MoHCp(CO)3", "co_reactants": ["(CH3)3CNH2"], "abbreviations": {"CpH": "cyclopentadiene, C5H6", "Cp": "cyclopentadienyl, C5H5"}, "about": "A calculated cycle of thermal atomic layer deposition (ALD), in growth on one face of the film itself, so it says nothing of nucleation on another material. Its values are calculated, and use a measurement only where they say so. The precursor and the process may never have been tried, and volatility wasn't calculated. * marks an adsorbed species, (g) a gas and (s) a solid. Formulas show which atoms are joined, and no multiple bonds.", "caveat": "In rev-vdW-DF2's tests of this slab with Cl, CO and an adatom, a finer k-mesh than the energies' moved an energy of adsorption by up to 0.03 eV (1.5%), a wider cell (where the site was the same) by 0.02 eV (0.8%), and more held layers by 0.02 eV (0.9%), where the percentages are of those energies' mean size. ", "series": ["Thermal ALD on Mo(110) with (CH3)3CNH2, in which the metal's precursor changes", "Thermal ALD on Mo(110) from MoHCp(CO)3, in which the co-reactant changes", "Thermal ALD from MoHCp(CO)3 and (CH3)3CNH2, in which the film or its face changes"], "conditions": "MoHCp(CO)3 at 10 Pa for 2 s, then (CH3)3CNH2 at 100 Pa for 10 s, each followed by 5 s in vacuum.", "method": {"slab": "The slab was cut from the crystal at rev-vdW-DF2's lattice (a = 3.149 Å), and is 6.7 Å thick, with its lowest 50% of atoms held.", "dft": "Plane-wave PAW DFT in our DFT code. Each adsorbed fragment and each step was calculated alone on a slab about 11 to 14 Å wide. Learned potentials proposed poses and paths, and rev-vdW-DF2 gave the structures and the adsorbates' harmonic vibrations. r²SCAN+rVV10, optB88-vdW and RPBE are single points on those. optB88-vdW is close kin to rev-vdW-DF2, so their agreement shows little. RPBE has no dispersion, and can leave a molecule unbound on those structures, which acts as a false barrier to its landing, so its kinetics means little for bulky precursors.", "network": "The steps were listed by rule: the loss of each ligand, the scissions of small fragments, chosen transfers of H and of ligands, and the ways to volatile products. A step outside that list may be faster. A metal complex or silane that any of our cycles doses is taken only in the pose in which it lands, even where a step makes it on the face. Some have a form that is lower by 0.2 to about 2 eV, so such a step can be far too slow. A larger ligand breaks down only by the one or two routes that a rough search with the learned potential PET-MAD found easiest, and takes H in one order. That choice matters: for one Ru precursor, adding other cycles' carbon fragments cut the growth 7 to 600 times, and the precursor's own deposition thousands of times.", "rates": "Harmonic transition-state theory, on the adsorbates' own modes less a saddle's lowest, with those under 50 cm⁻¹ raised to that, and ideal gases with their full entropy. There's no tunnelling, and equivalent paths count once. Diffusion and a molecule's landing in its adsorbed state are assumed to have no barrier. An atom joins or leaves a solid, with no barrier, as a bare adatom. On a flat face a lone one usually lies well above the solid, so the last ligand may leave more easily at a real step or island. A metal atom can also do so with one of the face's O, as at a kink, and in a further run with one halogen. Either can give etching, which may or may not be real. Where DFT's layers of a compound film's own elements, or of Al or Zn, gather into islands, atoms also pass straight between those and the solids, which can speed etching as well as growth, though a step's values are a lone adatom's. Other atoms first have to leave theirs.", "simulation": "Our own mean-field rate equations, with 15 sites a nm² and nothing fitted to measurements, ran from the clean face for up to 100 cycles. Residues can go on building up for thousands, so even a growth that isn't marked as still changing may later fall, or stop. By-products never return, one with a metal, Si or B but no C or H leaves no faster than its vapour pressure in that functional allows (where it isn't also a reactant, and the calculated solids and 100 Pa of O2 can make it up; RPBE's is often many powers of ten above the others', and can give false etching), and the face keeps its structure. In a cycle, residues stay on top and block the face, and a solid that their chemical potentials favour is only noted. The precursor was also run by itself, on the steps that all its cycles on this face share, and once more with its metal's carbides, nitrides, oxides and phosphides free to grow and one atomic layer of the film within reach. Any carbon of its own can also become graphite, with no barrier, in a third such run, and in no other. In those three its own O, and its N except on a nitride, are crowded as its other fragments are. No other solid has a surface of its own, so the model can miss the growth of an oxide that ends a real window. The cycles ended sooner only where they repeated exactly, or were very slow to integrate. Any others are marked as still changing if their deposit varied by over 5% plus 0.005 atoms a nm² in the last 30, unless they swing. A swing's mean can depend on the time steps. Bare foreign adatoms that are under 1e-20 a site name no solid, unless the face also holds islands of them, or bare carbon chains.", "crowding": "A fragment's binding weakens as in DFT's layers of it, or of one with the same two or more atoms other than H, and steeply beyond the densest, which a small cell can make too sharp for a large ligand. Any other, and NH3, is raised by the layer's spreading pressure times its van der Waals footprint, and if it's volatile by at most its binding. Any attraction in DFT's layers is left out, unless single atoms gather into islands. A gas with a calculated vapour pressure counts as volatile above 1e-4 Pa, a sharp switch that can itself start or stop the growth. Only this cycle's own layers lend their curves, so another cycle on this face may crowd the same fragment differently. A molecule that may lie on top of the layer takes almost no room, so one that evaporates slowly can pile up past a layer. A metal complex's saddle is raised as its reactants are, and any other by the mean of its two sides. There are no hydrogen bonds between unlike species, so NH3 and H2O are hindered too much. In 5678 of our rev-vdW-DF2 calculations of a fragment or a saddle in a layer of another, made after this rule was chosen, the mean rise was 0.52 eV, and 0.80 eV by this rule, whose mean error was 0.50 eV (77% of the rises' mean size). 40% of those layers were of O, CO, Cl or F, and 75% on pure metals. A full layer can jam, since a step's products need their whole size in it, which can give a false lack of growth. Growth can be very sensitive to those sizes: making one residue 7% smaller cut one cycle's a hundredfold, and giving fragments that differ only in H their own sizes, in place of one, moved some onsets by over 200 K, in several functionals alike. The model also assumes that H crowds only H, that bare metal atoms crowd only each other, that a co-reactant's own O, N, halogen, Si, B, Al or Zn species crowd only each other (but for O beside a halide or oxide precursor), and that all the rest crowd each other. In DFT's layers those groups do crowd each other. The assumption stands in for a real layer's defects and for reactions on top of it, so the groups' amounts can add up to more than a real face holds. One further run has a single group. Where a layer was calculated in two cells, and its lone fragment binds more strongly in the wider one than in the narrower, that gain is left out, as is any smaller repulsion."}, "checks_against_measurements": ["This model missed our pass mark against published processes (70% of each outcome right, and temperatures within 50 K, better than guessing their median and 75% in order). So did an earlier version, whose cases guided its changes. It ran at its own doses, on flat faces, and is fitted to no case, but wasn't built blind to any. Growth counted, self-limited or not, at any temperature that the paper tried, unless one foreign solid stayed favoured. The figures are rev-vdW-DF2's. Its new cases are too few for a pass. Of 6 processes that grew the metal, it grew it in 3, but all of those are just old cases with one more dose. In 6 that grew an oxide or a nitride, it grew no metal, but nothing else either. For 7 precursors, its temperatures of decomposition were a mean 219 K from the published ones (42% of the absolute temperature; +162 K with its sign), or 120 K (23%; +40 K) if their carbon can become graphite, against 85 K for guessing their median. Many of the published ones are only upper bounds, and one is disputed. On the old cases, which are no test of the changes, it grew the metal in 19 of the 24 that did (RPBE in 4, and rev-vdW-DF2 in 2 if every adsorbate crowds every other), and wrongly in 3 of the 11 that didn't. It was off by 78 K (16%; +58 K) in 18 lowest reported temperatures of growth, against 47 K for guessing, and by 267 K (50%; +255 K) in 8 of decomposition, or 126 K (24%; +37 K) with graphite, against 86 K. Temperatures outside 50 to 650 °C count as those ends, and without graphite 9 of the 15 precursors didn't decompose below 650 °C. Most of the processes that grew the metal burn the ligands of Ru, Rh or Ir, and none confirms the model's growth from a chloride, or of a silicide or an aluminide.", "Against the tabulated enthalpies of 26 whole reactions of 12 precursors (halides, carbonyls and RuO₄), for each molecule of precursor, the mean absolute error was 1.57 eV (47% of the mean size) in rev-vdW-DF2, 1.59 (47%) in r²SCAN+rVV10, 1.94 (57%) in optB88-vdW and 1.76 (52%) in RPBE. Every one was too far uphill in every method, so the methods' spread doesn't show this error. VASP repeated three of them in all but RPBE, and was a further 0.05 to 0.36 eV uphill (2% to 13% of the error). In rev-vdW-DF2, 93 differences between them of over 0.3 eV (5.1 on average) were 15% off, and 95% had the right sign. So rev-vdW-DF2 missed our pass mark (0.5 eV and 15%). For 3 that burn two precursors' ligands, the mean absolute error was 5.53 eV (8.9% of the mean size) in rev-vdW-DF2, 4.46 (7.1%) in r²SCAN+rVV10, 5.67 (9.1%) in optB88-vdW and 4.88 (7.8%) in RPBE. So rev-vdW-DF2 missed our pass mark (the same).", "Against 15 barriers of small molecules on Ru, Rh, Ir and NiAl, derived from measurements (three are those of functionals that match molecular beams, one of them RPBE), the mean absolute error was 0.41 eV (46% of the mean size) in rev-vdW-DF2, 0.50 (55%) in r²SCAN+rVV10, 0.35 (39%) in optB88-vdW and 0.16 (18%) in RPBE. On average rev-vdW-DF2 put the 7 from the gas 0.56 eV (77%) too low, the 5 splittings on the surface 0.29 eV (31%) too low and the 3 recombinations 0.28 eV (22%) too high. In rev-vdW-DF2, 29 differences between them of over 0.2 eV (0.87 on average) were 58% off, and 86% had the right sign. So rev-vdW-DF2 missed our pass mark (0.2 eV and 25%, with differences under 50% off and 85% right in sign). RPBE met it. Trends between faces are barely tested. No measured case had a halogen, a precursor or a large ligand, or was on Mo or a silicide.", "Against 9 binding energies of H, O and small molecules on Ru, Rh and Ir, derived from measurements, the mean absolute error was 0.33 eV (29% of the mean size) in rev-vdW-DF2, 0.49 (43%) in r²SCAN+rVV10, 0.33 (29%) in optB88-vdW and 0.29 (25%) in RPBE. In rev-vdW-DF2, all of them were too strong. RPBE's error is mostly that of NH₃ and two alkanes, which it binds too weakly or not at all. In rev-vdW-DF2, 7 differences between them of over 0.2 eV (0.61 on average) were 25% off, and 100% had the right sign. So rev-vdW-DF2 missed our pass mark (0.2 eV and 25%, with differences under 50% off and 85% right in sign). Trends between faces are barely tested. No measured case had a halogen, a precursor or a large ligand, or was on Mo or a compound."], "this_network": {"fragments": 123, "steps": {"with a saddle": 187, "with no saddle on their lowest proposed path": 2, "with an estimated top": 7, "dropped, since a fragment of theirs falls apart by itself": 1}, "layers": 18}, "how_steps_are_given": "Each functional's list is the reaction energy and the barrier (electronic, in eV), and log10 of the rate constant per second at 200, 300 and 400 °C. All are for the bare face, and count from reactants that lie apart, so crowding changes them. A rate is the constant times each reactant's coverage, and a landing's is for one site at its dose's pressure. The bonds and the prefactor are rev-vdW-DF2's, and the prefactor goes with the electronic barrier at 300 °C. The lists of fastest steps rank only scissions, chosen transfers and desorption, and not additions or most other reverse steps, which may be faster.", "cycle": {"simulation": "rev-vdW-DF2's at 400 °C", "outcome": "no growth of Mo, with solid C favoured", "route": "A closed route for one unit of film, which doesn't run at any useful rate. It's pieced together from the commonest steps in any of that simulation's cycles, with a preference for taking up a co-reactant and for ordinary by-products.", "net": {"reaction": "MoHCp(CO)3(g) + 1/12 (CH3)3CNH2(g) → Mo(s) + 5/3 CH2CHCCH(g) + 1/12 CH3CN(g) + 3/2 CO2(g)", "electronic energy, and free energy at 200, 300 and 400 °C with each gas at 1 bar, in eV": {"rev-vdW-DF2": [3.17, 1.42, 1.07, 0.72], "r²SCAN+rVV10": [3.37, 1.63, 1.28, 0.93], "optB88-vdW": [3.14, 1.39, 1.04, 0.69], "RPBE": [2.72, 0.98, 0.63, 0.28]}, "agreement": "The functionals agree on the sign at 300 °C, where they differ by up to 0.65 eV, or 65% of its mean size.", "by_other_methods": {"about": "Enthalpy at 298 K, partly from measurement. The gases and the solid's free atoms are in each method, in Gaussians, with rev-vdW-DF2's vibrations. The atoms condense by their elements' measured enthalpies of sublimation (CRC Handbook, 2000), and a compound forms from its elements in rev-vdW-DF2. It has no spin–orbit coupling, whose lowering of a heavy atom would put deposition further downhill. No rate or simulation uses it. Against the tabulated enthalpies of 12 reductions of gaseous halides and oxides by H₂, the mean absolute error was 0.46 eV (20% of the mean size) in ωB97M-V, 0.55 (23%) in ωB97M(2) and 0.35 (15%) in CCSD(T). So ωB97M-V missed our pass mark (0.5 eV and 15%). On the 26 reactions by which the slabs' methods were checked, the mean absolute error was 0.72 eV (21% of the mean size) in ωB97M-V, 0.85 (25%) in ωB97M(2) and 0.32 (9.4%) in CCSD(T). On the 3 that burn ligands, the mean absolute error was 1.68 eV (2.7% of the mean size) in ωB97M-V, 1.68 (2.7%) in ωB97M(2) and 0.32 (2.1%) in CCSD(T) (on the 1 that gave a value). No scored case had Rh or Ir.", "enthalpy_at_25_°C_eV": {"CCSD(T)": 2.58, "ωB97M-V": 2.27, "ωB97M(2)": 2.96}}}, "doses": [{"dose": "MoHCp(CO)3", "sum": "MoHCp(CO)3(g) + 1/12 C2* + 2/3 H* → Mo(s) + 5/3 CH2CHCCH(g) + 3/2 CO2(g)", "steps": [{"step": "MoHCp(CO)3(g) → MoHCp(CO)3*", "rev-vdW-DF2": [-5.47, 0.0, 3.7, 3.7, 3.6], "r²SCAN+rVV10": [-5.98, 0.0, 3.7, 3.7, 3.6], "optB88-vdW": [-5.23, 0.0, 3.7, 3.7, 3.6], "RPBE": [-2.89, 0.0, 3.7, 3.7, 3.6]}, {"step": "MoHCp(CO)3* → MoCp(CO)3* + H*, with no saddle by assumption", "note": "Many starts of MoHCp(CO)3* fell apart as they relaxed on the learned potential PET-MAD, so the simulation lets it split and rejoin with no saddle, beside any path that has one. DFT didn't test that.", "reaction_energy_eV": {"rev-vdW-DF2": -1.09, "r²SCAN+rVV10": -1.2, "optB88-vdW": -1.07, "RPBE": -1.14}}, {"step": "MoCp(CO)3* → MoCp(CO)2* + CO*", "rev-vdW-DF2": [0.14, 0.48, 8.3, 9.2, 9.8], "r²SCAN+rVV10": [0.05, 0.49, 8.3, 9.2, 9.8], "optB88-vdW": [0.1, 0.46, 8.5, 9.4, 10.0], "RPBE": [0.01, 0.44, 8.8, 9.6, 10.2], "bonds_at_the_saddle": "Mo–C 2.69 Å", "log10_prefactor": 13.4}, {"step": "CO* → C* + O*", "times": "3/2", "rev-vdW-DF2": [-1.73, 0.83, 3.9, 5.4, 6.4], "r²SCAN+rVV10": [-1.88, 0.9, 3.1, 4.7, 5.8], "optB88-vdW": [-1.71, 0.82, 4.0, 5.4, 6.4], "RPBE": [-1.4, 1.03, 1.8, 3.6, 4.9], "bonds_at_the_saddle": "C–O 1.88 Å", "log10_prefactor": 12.7}, {"step": "2 C* → C2*", "times": "5/4", "rev-vdW-DF2": [-0.13, 1.65, -4.3, -1.3, 0.9], "r²SCAN+rVV10": [-0.1, 1.72, -5.0, -1.9, 0.4], "optB88-vdW": [-0.21, 1.57, -3.5, -0.6, 1.4], "RPBE": [-0.35, 1.39, -1.5, 1.1, 2.8], "bonds_at_the_saddle": "C–C 2.06 Å", "log10_prefactor": 13.2}, {"step": "CO* + O* → CO2*", "times": "3/2", "rev-vdW-DF2": [1.47, 1.74, -5.9, -2.7, -0.4], "r²SCAN+rVV10": [1.56, 1.86, -7.2, -3.8, -1.3], "optB88-vdW": [1.51, 1.76, -6.1, -2.8, -0.5], "RPBE": [1.58, 1.77, -6.2, -2.9, -0.6], "bonds_at_the_saddle": "C–O 1.66 Å", "log10_prefactor": 12.6}, {"step": "CO2* → CO2(g)", "times": "3/2", "rev-vdW-DF2": [1.55, 1.55, 0.1, 3.0, 5.0], "r²SCAN+rVV10": [1.77, 1.77, -2.2, 1.0, 3.3], "optB88-vdW": [1.54, 1.54, 0.2, 3.1, 5.1], "RPBE": [0.58, 0.58, 10.5, 11.6, 12.3], "log10_prefactor": 16.7}, {"step": "MoCp(CO)2* + H* → MoHCp(CO)2*", "rev-vdW-DF2": [0.35, 0.41, 8.5, 9.3, 9.9], "r²SCAN+rVV10": [0.42, 0.51, 7.5, 8.4, 9.1], "optB88-vdW": [0.37, 0.43, 8.3, 9.2, 9.7], "RPBE": [0.36, 0.36, 8.5, 9.3, 9.9], "bonds_at_the_saddle": "Mo–H 2.29 Å", "log10_prefactor": 12.9}, {"step": "MoHCp(CO)2* → MoHCp(CO)* + CO*", "rev-vdW-DF2": [0.32, 0.45, 8.3, 9.2, 9.7], "r²SCAN+rVV10": [0.26, 0.45, 8.3, 9.2, 9.8], "optB88-vdW": [0.24, 0.41, 8.7, 9.5, 10.0], "RPBE": [0.06, 0.41, 8.8, 9.5, 10.1], "bonds_at_the_saddle": "Mo–C 2.60 Å", "log10_prefactor": 13.1}, {"step": "MoHCp(CO)* → MoH(Cp)* + CO*", "note": "Its top isn't a converged saddle, but is held where a learned potential's was. In DFT further bonds parted beyond its top.", "rev-vdW-DF2": [0.61, 0.95, 3.4, 5.2, 6.4], "r²SCAN+rVV10": [0.66, 0.96, 3.2, 5.0, 6.3], "optB88-vdW": [0.7, 0.91, 3.9, 5.6, 6.7], "RPBE": [1.02, 1.02, 3.6, 5.4, 6.6], "log10_prefactor": 13.5}, {"step": "MoH(Cp)* → Mo(Cp)* + H*", "rev-vdW-DF2": [0.06, 0.33, 9.8, 10.4, 10.8], "r²SCAN+rVV10": [0.04, 0.34, 9.7, 10.3, 10.7], "optB88-vdW": [0.07, 0.36, 9.4, 10.1, 10.5], "RPBE": [0.06, 0.35, 9.6, 10.2, 10.6], "bonds_at_the_saddle": "Mo–H 2.90 Å", "log10_prefactor": 13.3}, {"step": "Mo(Cp)* → Mo* + (Cp)*", "rev-vdW-DF2": [-0.03, 0.15, 11.0, 11.3, 11.5], "r²SCAN+rVV10": [-0.05, 0.18, 10.7, 11.1, 11.3], "optB88-vdW": [-0.07, 0.11, 11.4, 11.7, 11.9], "RPBE": [-0.12, 0.11, 11.4, 11.6, 11.8], "bonds_at_the_saddle": "Mo–C 3.27 Å", "log10_prefactor": 12.6}, {"step": "(Cp)* → CHCHCHCHCH*", "rev-vdW-DF2": [-0.53, 0.63, 6.7, 7.8, 8.6], "r²SCAN+rVV10": [-0.61, 0.65, 6.6, 7.7, 8.5], "optB88-vdW": [-0.52, 0.66, 6.4, 7.6, 8.4], "RPBE": [-0.46, 0.69, 6.2, 7.4, 8.2], "bonds_at_the_saddle": "C–C 2.00 Å", "log10_prefactor": 13.4}, {"step": "CHCHCHCHCH* → CHCHCCHCH* + H*", "rev-vdW-DF2": [-0.44, 0.43, 10.5, 11.0, 11.4], "r²SCAN+rVV10": [-0.53, 0.4, 10.7, 11.2, 11.6], "optB88-vdW": [-0.42, 0.48, 9.9, 10.5, 11.0], "RPBE": [-0.38, 0.49, 9.8, 10.5, 10.9], "bonds_at_the_saddle": "C–H 1.54 Å", "log10_prefactor": 14.8}, {"step": "CHCHCCHCH* → CHCHCCH* + CH*", "rev-vdW-DF2": [-0.7, 0.56, 7.8, 8.7, 9.4], "r²SCAN+rVV10": [-0.83, 0.51, 8.3, 9.2, 9.8], "optB88-vdW": [-0.64, 0.67, 6.5, 7.7, 8.6], "RPBE": [-0.72, 0.61, 7.2, 8.2, 9.0], "bonds_at_the_saddle": "C–C 1.90 Å", "log10_prefactor": 13.6}, {"step": "CH* → C* + H*", "rev-vdW-DF2": [-0.01, 1.11, 2.3, 4.2, 5.5], "r²SCAN+rVV10": [-0.03, 1.18, 1.5, 3.5, 4.9], "optB88-vdW": [0.04, 1.17, 1.6, 3.6, 5.0], "RPBE": [0.16, 1.24, 0.9, 3.0, 4.5], "bonds_at_the_saddle": "C–H 1.53 Å", "log10_prefactor": 13.9}, {"step": "C2* + H* → CHC*", "times": "4/3", "rev-vdW-DF2": [0.15, 1.15, 1.3, 3.4, 4.9], "r²SCAN+rVV10": [0.21, 1.24, 0.4, 2.6, 4.2], "optB88-vdW": [0.14, 1.19, 0.9, 3.0, 4.6], "RPBE": [0.1, 1.15, 1.3, 3.4, 4.9], "bonds_at_the_saddle": "C–H 1.39 Å", "log10_prefactor": 13.5}, {"step": "CHC* + H* → C2H2*", "times": "2/3", "rev-vdW-DF2": [0.03, 1.1, 2.0, 4.1, 5.5], "r²SCAN+rVV10": [0.08, 1.2, 1.0, 3.2, 4.8], "optB88-vdW": [0.01, 1.11, 1.9, 4.0, 5.4], "RPBE": [-0.01, 1.1, 2.0, 4.1, 5.5], "bonds_at_the_saddle": "C–H 1.69 Å", "log10_prefactor": 13.8}, {"step": "C2H2* + CHC* → CHCHCCH*", "times": "2/3", "rev-vdW-DF2": [0.95, 1.36, -1.6, 1.0, 2.7], "r²SCAN+rVV10": [1.09, 1.49, -2.9, -0.2, 1.8], "optB88-vdW": [0.95, 1.41, -2.1, 0.6, 2.4], "RPBE": [0.97, 1.42, -2.3, 0.4, 2.3], "bonds_at_the_saddle": "C–C 1.85 Å", "log10_prefactor": 12.9}, {"step": "CHCHCCH* + H* → CH2CHCCH*", "times": "5/3", "rev-vdW-DF2": [0.33, 0.84, 4.4, 6.0, 7.1], "r²SCAN+rVV10": [0.38, 0.91, 3.6, 5.3, 6.5], "optB88-vdW": [0.33, 0.87, 4.1, 5.7, 6.8], "RPBE": [0.28, 0.83, 4.5, 6.0, 7.1], "bonds_at_the_saddle": "C–H 1.61 Å", "log10_prefactor": 13.3}, {"step": "CH2CHCCH* → CH2CHCCH(g)", "times": "5/3", "rev-vdW-DF2": [4.9, 4.9, -33.1, -23.9, -17.5], "r²SCAN+rVV10": [5.35, 5.35, -37.8, -27.9, -20.9], "optB88-vdW": [4.64, 4.64, -30.2, -21.5, -15.5], "RPBE": [3.61, 3.61, -19.2, -12.5, -7.8], "log10_prefactor": 19.2}, {"step": "Mo* → Mo(s)", "reaction_energy_eV": {"rev-vdW-DF2": -1.12, "r²SCAN+rVV10": -1.18, "optB88-vdW": -1.03, "RPBE": -0.99}}]}, {"dose": "(CH3)3CNH2", "sum": "1/12 (CH3)3CNH2(g) → 1/12 CH3CN(g) + 1/12 C2* + 2/3 H*", "steps": [{"step": "(CH3)3CNH2(g) → (CH3)3CNH2*", "times": "1/12", "rev-vdW-DF2": [-1.34, 0.0, 5.0, 4.9, 4.9], "r²SCAN+rVV10": [-1.49, 0.0, 5.0, 4.9, 4.9], "optB88-vdW": [-1.4, 0.0, 5.0, 4.9, 4.9], "RPBE": [-0.36, 0.0, 4.2, 3.8, 3.5]}, {"step": "(CH3)3CNH2* → (CH3)3CNH* + H*", "times": "1/12", "rev-vdW-DF2": [-0.88, 0.67, 7.3, 8.3, 8.9], "r²SCAN+rVV10": [-0.97, 0.68, 7.2, 8.2, 8.9], "optB88-vdW": [-0.83, 0.75, 6.5, 7.6, 8.4], "RPBE": [-0.57, 0.92, 4.7, 6.1, 7.1], "bonds_at_the_saddle": "N–H 1.34 Å", "log10_prefactor": 14.2}, {"step": "(CH3)3CNH* → (CH3)3CN* + H*", "times": "1/12", "rev-vdW-DF2": [-1.12, 0.32, 11.5, 11.9, 12.1], "r²SCAN+rVV10": [-1.22, 0.32, 11.5, 11.9, 12.1], "optB88-vdW": [-1.13, 0.36, 11.1, 11.5, 11.8], "RPBE": [-1.04, 0.35, 11.2, 11.6, 11.9], "bonds_at_the_saddle": "N–H 1.27 Å", "log10_prefactor": 14.6}, {"step": "(CH3)3CN* → CH3C(CH2)(CH3)N* + H*", "times": "1/12", "rev-vdW-DF2": [-0.26, 0.86, 5.0, 6.4, 7.3], "r²SCAN+rVV10": [-0.32, 0.9, 4.6, 6.0, 7.0], "optB88-vdW": [-0.15, 0.95, 4.1, 5.6, 6.7], "RPBE": [-0.01, 1.01, 3.5, 5.1, 6.2], "bonds_at_the_saddle": "C–H 1.56 Å", "log10_prefactor": 14.0}, {"step": "CH3C(CH2)(CH3)N* → CH3C(CH3)N* + CH2*", "times": "1/12", "rev-vdW-DF2": [-0.21, 0.54, 8.3, 9.2, 9.9], "r²SCAN+rVV10": [-0.28, 0.55, 8.2, 9.1, 9.8], "optB88-vdW": [-0.18, 0.57, 8.0, 9.0, 9.7], "RPBE": [-0.23, 0.59, 7.7, 8.7, 9.5], "bonds_at_the_saddle": "C–C 2.11 Å", "log10_prefactor": 14.0}, {"step": "CH3C(CH3)N* → CH3C(CH2)N* + H*", "times": "1/12", "rev-vdW-DF2": [-0.66, 0.54, 8.2, 8.9, 9.5], "r²SCAN+rVV10": [-0.76, 0.51, 8.5, 9.2, 9.7], "optB88-vdW": [-0.56, 0.62, 7.3, 8.2, 8.9], "RPBE": [-0.49, 0.67, 6.8, 7.8, 8.5], "bonds_at_the_saddle": "C–H 1.44 Å", "log10_prefactor": 13.7}, {"step": "CH3C(CH2)N* → CH3C(CH)N* + H*", "times": "1/12", "rev-vdW-DF2": [-0.41, 0.45, 9.5, 10.1, 10.6], "r²SCAN+rVV10": [-0.47, 0.46, 9.3, 10.0, 10.5], "optB88-vdW": [-0.41, 0.48, 9.1, 9.8, 10.4], "RPBE": [-0.39, 0.47, 9.3, 10.0, 10.5], "bonds_at_the_saddle": "C–H 1.56 Å", "log10_prefactor": 14.1}, {"step": "CH3C(CH)N* → CH3CN* + CH*", "times": "1/12", "rev-vdW-DF2": [-0.65, 0.61, 7.2, 8.3, 9.0], "r²SCAN+rVV10": [-0.81, 0.57, 7.7, 8.7, 9.4], "optB88-vdW": [-0.59, 0.69, 6.4, 7.6, 8.5], "RPBE": [-0.64, 0.69, 6.4, 7.5, 8.4], "bonds_at_the_saddle": "C–C 1.95 Å", "log10_prefactor": 13.7}, {"step": "CH3CN* → CH3CN(g)", "times": "1/12", "rev-vdW-DF2": [3.22, 3.22, -16.6, -10.7, -6.6], "r²SCAN+rVV10": [3.49, 3.49, -19.5, -13.1, -8.6], "optB88-vdW": [3.1, 3.1, -15.4, -9.7, -5.7], "RPBE": [2.25, 2.25, -6.2, -2.1, 0.7], "log10_prefactor": 17.6}, {"step": "CH2* → CH* + H*", "times": "1/12", "rev-vdW-DF2": [-0.77, 0.17, 11.3, 11.5, 11.6], "r²SCAN+rVV10": [-0.85, 0.16, 11.4, 11.5, 11.7], "optB88-vdW": [-0.77, 0.2, 11.0, 11.2, 11.4], "RPBE": [-0.75, 0.18, 11.2, 11.4, 11.5], "bonds_at_the_saddle": "C–H 1.51 Å", "log10_prefactor": 13.0}, {"step": "CH* → C* + H*", "times": "1/6", "values": "as above"}, {"step": "2 C* → C2*", "times": "1/12", "values": "as above"}]}]}, "competing_reactions": {"fastest_steps_of_each_reactant_and_ligand": {"MoHCp(CO)3*": [{"step": "MoHCp(CO)3* → MoCp(CO)3* + H*", "rev-vdW-DF2": [-1.09, 0.01, 13.0, 13.1, 13.1], "r²SCAN+rVV10": [-1.2, 0.01, 13.0, 13.1, 13.1], "optB88-vdW": [-1.07, 0.01, 13.0, 13.1, 13.1], "RPBE": [-1.14, 0.01, 13.0, 13.1, 13.1], "bonds_at_the_saddle": "Mo–H 2.08 Å", "log10_prefactor": 13.1}, {"step": "MoHCp(CO)3* → MoHCp(CO)2* + CO*", "rev-vdW-DF2": [-0.61, 0.03, 12.3, 12.3, 12.4], "r²SCAN+rVV10": [-0.73, 0.01, 12.5, 12.5, 12.5], "optB88-vdW": [-0.61, 0.02, 12.4, 12.5, 12.5], "RPBE": [-0.77, 0.01, 12.5, 12.5, 12.5], "bonds_at_the_saddle": "Mo–C 2.45 Å", "log10_prefactor": 12.6}, {"step": "MoHCp(CO)3* → MoH(cyclo[CCHCHCHCH])(CO)3* + H*", "rev-vdW-DF2": [-0.04, 1.72, -2.4, 0.5, 2.5], "r²SCAN+rVV10": [-0.1, 1.82, -3.5, -0.4, 1.8], "optB88-vdW": [0.06, 1.82, -3.4, -0.3, 1.8], "RPBE": [0.2, 2.03, -5.7, -2.2, 0.2], "bonds_at_the_saddle": "C–H 1.54 Å", "log10_prefactor": 15.6}, {"step": "MoHCp(CO)3* → MoHCp(CO)3(g)", "rev-vdW-DF2": [5.47, 5.47, -38.0, -27.7, -20.6], "r²SCAN+rVV10": [5.98, 5.98, -43.4, -32.2, -24.4], "optB88-vdW": [5.23, 5.23, -35.4, -25.6, -18.8], "RPBE": [2.89, 2.89, -10.5, -5.0, -1.2], "log10_prefactor": 20.4}], "(CH3)3CNH2*": [{"step": "(CH3)3CNH2* → (CH3)3CNH* + H*", "values": "as above"}, {"step": "(CH3)3CNH2* → CH3C(CH2)(CH3)NH2* + H*", "rev-vdW-DF2": [-0.56, 0.64, 6.9, 7.8, 8.5], "r²SCAN+rVV10": [-0.65, 0.66, 6.7, 7.7, 8.3], "optB88-vdW": [-0.47, 0.72, 6.0, 7.1, 7.9], "RPBE": [-0.25, 0.87, 4.5, 5.8, 6.8], "bonds_at_the_saddle": "C–H 1.54 Å", "log10_prefactor": 13.4}, {"step": "(CH3)3CNH2* → (CH3)3CNH2(g)", "rev-vdW-DF2": [1.34, 1.34, 3.3, 5.6, 7.2], "r²SCAN+rVV10": [1.49, 1.49, 1.7, 4.3, 6.1], "optB88-vdW": [1.4, 1.4, 2.7, 5.1, 6.8], "RPBE": [0.36, 0.36, 13.0, 13.1, 13.1], "log10_prefactor": 17.4}], "(Cp)*": [{"step": "(Cp)* → CHCHCHCHCH*", "values": "as above"}, {"step": "(Cp)* → cyclo[CCHCHCHCH]* + H*", "rev-vdW-DF2": [-0.31, 0.75, 6.2, 7.3, 8.2], "r²SCAN+rVV10": [-0.41, 0.75, 6.2, 7.4, 8.2], "optB88-vdW": [-0.29, 0.8, 5.7, 6.9, 7.8], "RPBE": [-0.27, 0.78, 5.9, 7.1, 8.0], "bonds_at_the_saddle": "C–H 1.51 Å", "log10_prefactor": 14.0}], "CO*": [{"step": "CO* → C* + O*", "values": "as above"}, {"step": "CO* → CO(g)", "rev-vdW-DF2": [1.97, 1.97, -4.7, -1.1, 1.4], "r²SCAN+rVV10": [2.17, 2.17, -6.7, -2.8, -0.1], "optB88-vdW": [1.91, 1.91, -4.0, -0.5, 1.8], "RPBE": [1.45, 1.45, 0.9, 3.5, 5.3], "log10_prefactor": 16.2}]}, "the_precursor_alone": {"about": "One dose and purge of the precursor on the clean face at 400 °C, in rev-vdW-DF2's simulation.", "gases_given_off_less_taken_up_per_nm2": {"CO(g)": 8.3, "H2(g)": 7.2, "MoHCp(CO)3(g)": -3.1, "CpH(g)": 0.72, "C2H2(g)": 0.03}, "left_on_each_nm2": {"C2*": 6.2, "O*": 1.1, "C*": 0.82}, "one_of_its_routes": "MoHCp(CO)3(g) → Mo(s) + CpH(g) + 3 CO(g)", "steps": [{"step": "MoHCp(CO)3(g) → MoHCp(CO)3*", "values": "as above"}, {"step": "MoHCp(CO)3* → MoCp(CO)3* + H*, with no saddle by assumption", "values": "as above"}, {"step": "MoCp(CO)3* → MoCp(CO)2* + CO*", "values": "as above"}, {"step": "MoCp(CO)2* + H* → MoHCp(CO)2*", "values": "as above"}, {"step": "MoHCp(CO)2* → MoHCp(CO)* + CO*", "values": "as above"}, {"step": "MoHCp(CO)* → MoH(Cp)* + CO*", "values": "as above"}, {"step": "MoH(Cp)* → Mo(Cp)* + H*", "values": "as above"}, {"step": "Mo(Cp)* → Mo* + (Cp)*", "values": "as above"}, {"step": "(Cp)* + H* → CpH*", "rev-vdW-DF2": [0.68, 0.93, 3.5, 5.2, 6.4], "r²SCAN+rVV10": [0.73, 0.98, 2.9, 4.7, 6.0], "optB88-vdW": [0.66, 0.98, 3.0, 4.7, 6.0], "RPBE": [0.63, 0.95, 3.3, 5.0, 6.2], "bonds_at_the_saddle": "C–H 1.48 Å", "log10_prefactor": 13.3}, {"step": "CpH* → CpH(g)", "rev-vdW-DF2": [2.52, 2.52, -8.9, -4.2, -0.9], "r²SCAN+rVV10": [2.81, 2.81, -12.0, -6.7, -3.1], "optB88-vdW": [2.36, 2.36, -7.2, -2.8, 0.3], "RPBE": [1.12, 1.12, 6.1, 8.1, 9.6], "log10_prefactor": 18.0}, {"step": "CO* → CO(g)", "times": "3", "values": "as above"}, {"step": "Mo* → Mo(s)", "values": "as above"}]}, "by_thermodynamics": {"about": "Each reactant's most favourable overall reaction by itself or with the film, whatever its rate, among the calculated solids and this network's gases, by rev-vdW-DF2's free energy at 300 °C.", "MoHCp(CO)3": {"reaction": "33/2 Mo(s) + MoHCp(CO)3(g) → 8 Mo2C(s) + 3/2 MoO2(s) + 3 H2(g)", "electronic energy, and free energy at 200, 300 and 400 °C with each gas at 1 bar, in eV": {"rev-vdW-DF2": [-9.75, -10.88, -10.96, -11.05], "r²SCAN+rVV10": [-9.44, -10.58, -10.65, -10.75], "optB88-vdW": [-9.63, -10.77, -10.84, -10.93], "RPBE": [-5.79, -6.93, -7.0, -7.09]}, "agreement": "The functionals agree on the sign at 300 °C, where they differ by up to 3.96 eV, or 40% of its mean size."}, "(CH3)3CNH2": {"reaction": "10 Mo(s) + (CH3)3CNH2(g) → 4 Mo2C(s) + Mo2N(s) + 11/2 H2(g)", "electronic energy, and free energy at 200, 300 and 400 °C with each gas at 1 bar, in eV": {"rev-vdW-DF2": [-1.01, -4.74, -5.25, -5.78], "r²SCAN+rVV10": [-0.18, -3.91, -4.42, -4.95], "optB88-vdW": [-0.9, -4.63, -5.13, -5.66], "RPBE": [0.59, -3.14, -3.65, -4.18]}, "agreement": "The functionals agree on the sign at 300 °C, where they differ by up to 1.60 eV, or 35% of its mean size."}}, "decomposition_in_the_gas": {"method": "Single points in Gaussian bases in our DFT code, on PBE0-D3(BJ) structures, for the single steps that a search with the learned potential OrbMol-v2 found likeliest. Saddles have transition-state theory's rates, and bonds that break without one a ceiling, from rejoining at every collision. The rates are for 10 Pa of the vapour in 100 Pa of N2, and are forward ones alone, so less is lost where the products rejoin. Surfaces, chains and routes of several steps aren't counted, and can be far faster. Against 5 measured rates of silanes' and aluminium alkyls' eliminations at high pressure, the rates were off by a mean factor of 18.1 in ωB97M-V, 19.8 in PBE0-D3(BJ) and 86.0 in r²SCAN-D4. As free-energy barriers, in ωB97M-V, 8 differences between them of over 0.2 eV (0.68 on average) were 29% off, and 100% had the right sign. So ωB97M-V missed our pass mark (tenfold, with differences under 50% off and 85% right in sign). No transition metal's rate was checked, nor the slowing at low pressure. These rates aren't in the simulation.", "MoHCp(CO)3": {"fastest_at_400_°C": "MoHCp(CO)3 → MoHCp(CO)2 + CO", "log10 of a ceiling on the calculated channels' forward rate per second at 200, 300 and 400 °C": {"ωB97M-V": [-4.3, -0.5, 2.2], "PBE0-D3(BJ)": [-7.6, -3.2, -0.1], "r²SCAN-D4": [-8.1, -3.6, -0.4], "ωB97M(2)": [-6.0, -1.8, 1.1], "CCSD(T)": [-5.2, -1.2, 1.6]}}, "(CH3)3CNH2": {"fastest_at_400_°C": "(CH3)3CNH2 → CH3C(CH3)NH2 + CH3", "log10 of a ceiling on the calculated channels' forward rate per second at 200, 300 and 400 °C": {"ωB97M-V": [-17.9, -11.6, -7.0], "PBE0-D3(BJ)": [-16.1, -9.9, -5.6], "r²SCAN-D4": [-13.8, -7.9, -3.9], "ωB97M(2)": [-18.6, -12.3, -7.6], "CCSD(T)": [-18.3, -11.8, -7.1]}}}}, "simulated_growth": {"about": "Simulated every 25 °C. Growth is the metal's atoms a nm² in the last cycle, and counts from 0.15. It's unlimited, as in chemical vapour deposition, if it's over 30 or if a dose of the precursor by itself still deposits over a quarter as much after 200 to 1,900 s of it, on the shared steps, which lack any traps or routes that this cycle's add. That deposit may then still be changing, by tenfold or more. What one reactant deposits otherwise is named at about that share, and etching is a net loss of the metal. Such rates assume an endless supply of gas. Self-limited growth needn't be saturated, since the cycle may clear the residues that stop a reactant by itself. A window is where growth is self-limited, the metal's share of the deposit is within 9 at.% of the film's, the precursor doesn't go on depositing with its residues, and no foreign solid is named. One is named only if it's favoured at the end of every dose (in unlimited growth, of the precursor's), among the elements and the incomplete set of compounds, nearly all binary, that were calculated. The face also has to hold over one atom a nm² of each of its foreign elements, even if only in whole ligands, so a solid may be favoured within a window too. Of several, the one that gains most for each of its atoms is named, though another may be more stable. All four functionals put every checked deposition from a halide, a carbonyl or RuO4 too far uphill, by about half of its enthalpy's mean size, so a lack of growth, or etching, may be false even where they agree.", "doubt": "The precursor's carbon has no sink in the model's main runs, so any that stays shuts the face, and limits the growth by assumption. A lack of deposition by the precursor alone, or a window's upper end, is therefore no sign that it's stable. In the other limit, if its carbon can also become graphite with no barrier, which may be too easy, the precursor alone first goes on depositing at 250 °C in rev-vdW-DF2. Only bare C atoms and chains become graphite, so any other fragments can jam the face, and delay that by over 100 K.", "rev-vdW-DF2": {"outcomes": {"50 to 650 °C": "no growth of Mo, with solid C favoured"}, "°C": [100, 150, 200, 250, 300, 350, 400], "Mo in a cycle": [0, 0, 0, 0, 0, 0, 0], "Mo from the precursor alone, with no sink for its carbon": [0, 0, 0.027, 0, 0, 0, 0], "Mo from the precursor alone, if its residues can form solids, and its carbon graphite, with no barrier": [0, 0, 0.021, 0.62, 7.1, 100, 1000], "still_changing_in_the_last_cycle": "200 °C", "earlier_cycles_that_did_grow_where_the_last_doesn't,_if_ten_or_more": {"225 °C": 10}, "C left in broken ligands by its first dose": [0, 0.014, 0.25, 3.3, 14, 14, 13], "at_400_°C_where_the_cycles_give_no_growth": {"left_on_each_nm2": {"C2*": 6.7, "C*": 0.85, "O*": 0.1}, "most_limiting_step": "The face is still slowly filling with C, of which the doses remove less than they bring."}}, "r²SCAN+rVV10": {"outcomes": {"50 to 650 °C": "no growth of Mo, with solid C favoured"}, "°C": [100, 150, 200, 250, 300, 350, 400], "Mo in a cycle": [0, 0, 0.013, 0, 0, 0, 0], "Mo from the precursor alone, with no sink for its carbon": [0, 0, 0.0055, 0.027, 0, 0, 0], "Mo from the precursor alone, if its residues can form solids, and its carbon graphite, with no barrier": [0, 0, 0.0053, 0.14, 2.5, 32, 400], "C left in broken ligands by its first dose": [0, 0, 0.047, 0.86, 11, 14, 13], "at_400_°C_where_the_cycles_give_no_growth": {"left_on_each_nm2": {"C2*": 6.5, "O*": 0.95, "C*": 0.38}, "most_limiting_step": "The face is still slowly filling with C, of which the doses remove less than they bring."}}, "optB88-vdW": {"outcomes": {"50 to 650 °C": "no growth of Mo, with solid C favoured"}, "°C": [100, 150, 200, 250, 300, 350, 400], "Mo in a cycle": [0, 0.008, 0, 0, 0, 0, 0], "Mo from the precursor alone, with no sink for its carbon": [0, 0, 0.0061, 0, 0, 0, 0], "Mo from the precursor alone, if its residues can form solids, and its carbon graphite, with no barrier": [0, 0, 0.14, 3.4, 30, 79, 420], "still_changing_in_the_last_cycle": "175 °C", "earlier_cycles_that_did_grow_where_the_last_doesn't,_if_ten_or_more": {"200 °C": 11}, "C left in broken ligands by its first dose": [0, 0.023, 0.58, 13, 14, 14, 13], "at_400_°C_where_the_cycles_give_no_growth": {"left_on_each_nm2": {"C2*": 6.6, "C*": 1.0}, "most_limiting_step": "The face is still slowly filling with C, of which the doses remove less than they bring."}}, "RPBE": {"outcomes": {"50 °C": "no growth of Mo, with solid Mo2C favoured", "75 to 225 °C": "no growth of Mo, with solid C favoured", "250 °C": "no growth of Mo, with solid C favoured; the precursor by itself deposits more if its residues can form Mo2C", "275 to 300 °C": "no growth of Mo, with solid C favoured; the precursor by itself deposits more if its residues can form MoC", "325 to 650 °C": "no growth of Mo, with solid C favoured"}, "°C": [100, 150, 200, 250, 300, 350, 400], "Mo in a cycle": [0.0075, 0.011, 0, 0, 0, 0, 0], "Mo from the precursor alone, with no sink for its carbon": [0, 0.011, 0.01, 0, 0, 0, 0], "the same if its residues can form solids": [0, 0.018, 0.018, 0.36, 1.2, 0, 0.0056], "Mo from the precursor alone, if its residues can form solids, and its carbon graphite, with no barrier": [0, 0.35, 10, 170, 1000, 7200, 26000], "still_changing_in_the_last_cycle": "125 °C", "earlier_cycles_that_did_grow_where_the_last_doesn't,_if_ten_or_more": {"150 °C": 11, "175 °C": 12, "200 °C": 13}, "C left in broken ligands by its first dose": [0, 0.94, 12, 14, 14, 14, 14], "at_400_°C_where_the_cycles_give_no_growth": {"left_on_each_nm2": {"C2*": 6.8, "C*": 0.56}, "most_limiting_step": "The face is still slowly filling with C, of which the doses remove less than they bring."}}, "rev-vdW-DF2, if every adsorbate crowds every other": {"50 to 650 °C": "no growth of Mo, with solid C favoured"}}, "one_simulated_cycle": {"about": "Cycle 100 of rev-vdW-DF2's simulation at 400 °C, on each nm². Only the largest amounts are given.", "doses": [{"dose": "MoHCp(CO)3", "gases_given_off_less_taken_up": {"CO(g)": 0.0082, "H2(g)": 0.0055}, "left_after_its_purge": {"C2*": 6.7, "C*": 0.85, "O*": 0.1}}, {"dose": "(CH3)3CNH2", "gases_given_off_less_taken_up": {}, "left_after_its_purge": {"C2*": 6.7, "C*": 0.85, "O*": 0.1}}]}, "simulated_window_up_to_400_°C": {"rev-vdW-DF2": "none", "r²SCAN+rVV10": "none", "optB88-vdW": "none", "RPBE": "none", "agreement": "No functional has one.", "rev-vdW-DF2, if every adsorbate crowds every other": "none"}}